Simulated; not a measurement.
{"formula": "NbWCo", "space_group": "Fddd", "property": "relaxed structure and formation energy", "method": {"name": "r²SCAN", "program": "dft", "known_error": "On alloys and other crystals with few anions or none in our tests, it missed measured formation enthalpies by 0.05 eV per atom and volumes by 1.5% on average. Its competing phases and elements may have used any of our builds. Put on one zero, their energies agreed within 0.13 meV per atom in nine of ten, but about one magnetic run in fifty ended in another state."}, "notes": ["A learned potential took the relaxation's first steps, and DFT finished it. No distortion of lower symmetry was looked for, except any that an order of spins or orbitals brings, so the crystal may be unstable against one.", "The values with spin–orbit coupling rest on a further run, with no atom moved. All the others leave it out.", "The hull is built from a list of measured and predicted phases of these elements, in the same method. Most of those were relaxed by a learned potential and then loosely by DFT, which in a few left the potential's cell as it was.", "In our tests the cohesive energies of 22 transition metals missed by 0.4 eV per atom on average, and a compound carries its elements' errors in proportion.", "The states at the Fermi level are averaged over about 0.1 eV.", "The formation energy is relative to bcc Nb, bcc W and ferromagnetic fcc Co (lower in r²SCAN than its usual form).", "Our list of phases has no other structure of this formula, so none was compared.", "r²SCAN puts the magnetic metals Cr, Fe and Co too low in energy beside many of their compounds, so one that has been made can seem unstable, most of all where that element is among its competing phases. In our tests, the formation energies of CoSb, Co₂P, Zr₂Co, HfCo₂, FeGe, FeSi and Cr₃Si lay about 0.1 to 0.2 eV per atom above measured ones, but those of Pt's alloys with Cr or Fe (CrPt₃, FePt, FePt₃ and Fe₃Pt) lay about as far below."], "values": {"formation_energy_eV_per_atom": 0.02, "energy_above_hull_meV_per_atom": 107, "cohesive_energy_eV_per_atom": 6.36, "band_gap_eV": 0.0, "states_at_fermi_level_per_eV_per_atom": 1.05, "unenhanced_sommerfeld_coefficient_mJ_per_K2_per_mol_of_atoms": 2.48, "density_g_per_cm3": 12.7, "volume_Å3_per_atom": 14.63, "magnetic_order": "none", "formation_energy_with_spin_orbit_eV_per_atom": 0.023, "band_gap_with_spin_orbit_eV": 0.0, "states_at_fermi_level_with_spin_orbit_per_eV_per_atom": 1.01, "dimensions_of_bonding": 3, "is_polar": false, "nearest_neighbours_Å": {"Co–Co": 2.43, "Nb–Co": 2.55, "W–Co": 2.55}, "neighbours": {"Nb": "4 Co (2 at 2.55 and 2 at 2.56 Å), 3 Nb (1 at 2.74 and 2 at 2.88 Å) and 8 W (2 at 3.08, 4 at 3.15 and 2 at 3.22 Å)", "W": "4 Co (2 at 2.55 and 2 at 2.57 Å), 3 W (2 at 2.78 and 1 at 2.88 Å) and 8 Nb (2 at 3.08, 4 at 3.15 and 2 at 3.22 Å)", "Co": "2 Co at 2.43 Å, 4 Nb (2 at 2.55 and 2 at 2.56 Å) and 4 W (2 at 2.55 and 2 at 2.57 Å)"}, "lowest_mixture_of_other_formulas": [{"formula": "NbCo", "space_group": "Pm-3m", "share_of_atoms": 0.533, "formation_energy_eV_per_atom": -0.127, "structure_is_from": "the Materials Project"}, {"formula": "NbW5", "space_group": "Cmmm", "share_of_atoms": 0.4, "formation_energy_eV_per_atom": -0.05, "structure_is_from": "Alexandria"}, {"formula": "Co", "share_of_atoms": 0.067}], "energy_above_that_mixture_meV_per_atom": 107}, "structure": {"origin_choice": 2, "cell": {"a": 4.888, "b": 8.403, "c": 17.102}, "sites": [["Nb", "16g", 0.125, 0.125, 0.045], ["W", "16f", 0.125, 0.4536, 0.125], ["Co", "16g", 0.125, 0.125, 0.5017]], "relaxed_in": "r²SCAN", "before_relaxation": {"source": "a calculated one from the Alexandria database", "space_group": "Fddd", "origin_choice": 2, "cell": {"a": 4.936, "b": 8.444, "c": 17.205}, "sites": [["Nb", "16g", 0.125, 0.125, 0.0452], ["W", "16f", 0.125, 0.4535, 0.125], ["Co", "16g", 0.125, 0.125, 0.5017]]}}, "notes_on_the_results": {"notes": ["No lower state came from starting with parallel or opposed spins."]}, "run_times": {"relaxation_and_ground_state": ["The learned potential PET-OMat, first guess at the structure, which DFT may not use (12 atoms): 10 s on 4 vCPUs (AMD EPYC).", "r²SCAN single point, 10 runs (12 atoms): from 13 s (196 k-points, light settings) to 1.7 min (196 k-points, spin-polarised, light settings) on 4 vCPUs, summing to 6.8 min.", "r²SCAN single point, 3 runs (spin-polarised, light settings): from 15 s (12 atoms, 196 k-points) to 71 s (24 atoms, 120 k-points) on 16 vCPUs, summing to 2.1 min.", "r²SCAN relaxation (12 atoms, 256 k-points, 6 steps): 18 s on 16 vCPUs (Intel Xeon).", "r²SCAN single point with band energies (12 atoms, 256 k-points, bands at 215 k-points): 10 s on 16 vCPUs (AMD EPYC).", "r²SCAN single point with density of states (12 atoms, 96 k-points, 768-point k-mesh for the density of states): 7 s on 16 vCPUs (AMD EPYC).", "r²SCAN+SOC single point with density of states (12 atoms, 96 k-points, 768-point k-mesh for the density of states): 26 s on 16 vCPUs (AMD EPYC).", "Together these used 78 vCPU-minutes."]}}